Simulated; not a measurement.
{"fragment": "SiH3N(CH3)2", "formula": "SiC2H9N", "covered_by": "Si*, 16 in the cell, or 13.7 a nm²", "face": "CoSi(100)", "about": "Part of a network of reactions for the thermal atomic layer deposition of CoSi on itself. The slab was cut from the crystal at rev-vdW-DF2's lattice (a = 4.419 Å), and is 7.5 Å thick, with its lowest 50% of atoms held and Co and Si outermost. In rev-vdW-DF2 it had the lowest surface energy, by only 1 to 3%, of 29 endings of 6 low-index faces that aren't polar, each in its smallest cell, at chemical potentials midway between those of the film's equilibria with its two neighbouring solids. In rev-vdW-DF2's tests of this slab with Cl, CO and an adatom, a finer k-mesh than the energies' moved an energy of adsorption by up to 0.008 eV (0.5%), a wider cell (where the site was the same) by 0.005 eV (0.3%), and more held layers by 0.01 eV (0.7%), where the percentages are of those energies' mean size. The clean slab has no moment in rev-vdW-DF2, but r²SCAN+rVV10 has a magnetic state that is 20 meV an atom lower, which isn't used.", "method": "Plane-wave PAW DFT in our DFT code. rev-vdW-DF2 made the structures and vibrations, from starts that learned potentials proposed, and r²SCAN+rVV10, optB88-vdW and RPBE are single points on those structures. optB88-vdW is close kin to rev-vdW-DF2, so their agreement shows little. RPBE has no dispersion, so it binds large fragments too weakly, to the slab and to each other. A star marks what is adsorbed. Energies are electronic, with no zero-point energy unless they say so. PET-MAD ran with D3 dispersion. The slab is Co48Si48, with its lowest 48 atoms held, in a cell of 1.17 nm² by 27.5 Å, with a dipole correction. Its k-mesh is 2×2 shifted for structures and 3×3 for energies, which are extrapolated from a Gaussian smearing of 0.2 eV. Each energy had a search for lower electronic states. rev-vdW-DF2's also tested for a magnet, and the other methods have spin only where it found one. In a bond or a structure the slab's atoms are marked (s) and the layer's (l), and z is from the slab's highest atom under the layer alone. Atoms count as bonded within 1.22 times the sum of their covalent radii plus 0.1 Å, and hollows of different stacking aren't told apart. Wavenumbers are with the slab held still, so by the reduced mass the stretch of a bond to one of its atoms is too low, by up to about half where that atom is much the lighter. The layer is held still too, so the stretch of a heavy atom's bond to one of its light atoms can be several times too low. The layer serves as the surface. Its atoms stay near their places in the lowest arrangement found in which all touch the slab, and none of the slab's moves by over about 1.8 Å. Each energy is taken against that layer alone. Whatever the equation names is added to the whole layer. Whether such a layer would form, or last at a process's temperature, isn't tested here.", "the_layer_alone_in_rev-vdW-DF2": {"copies_by_their_bonds": {"Si to 1 Co and 1 Si": 6, "Si to 2 Co and 1 Si": 3, "Si to 1 Co": 2, "Si to 2 Co and 2 Si": 2, "Si to 1 Si": 2, "Si to 2 Co and 3 Si": 1}, "contacts_of_bonding_length_between_copies": {"Si–Si": 22}}, "known_errors": ["Against 9 binding energies of H, O and small molecules on Ru, Rh and Ir, derived from measurements, the mean absolute error was 0.33 eV (29% of the mean size) in rev-vdW-DF2, 0.49 (43%) in r²SCAN+rVV10, 0.33 (29%) in optB88-vdW and 0.29 (25%) in RPBE. In rev-vdW-DF2, all of them were too strong. RPBE's error is mostly that of NH₃ and two alkanes, which it binds too weakly or not at all. In rev-vdW-DF2, 7 differences between them of over 0.2 eV (0.61 on average) were 25% off, and 100% had the right sign. So rev-vdW-DF2 missed our pass mark (0.2 eV and 25%, with differences under 50% off and 85% right in sign). Trends between faces are barely tested. No measured case had a halogen, a precursor or a large ligand, or was on Mo or a compound.", "That check is of clean faces. Among spectators only two values were checked, water's binding among O on Ru and CO's barrier to burning among O on Rh (with 0.44 of a layer, against the measured 0.5), and the mean absolute error was 0.18 eV (20% of the mean size) in rev-vdW-DF2, 0.33 (37%) in r²SCAN+rVV10, 0.18 (21%) in optB88-vdW and 0.27 (30%) in RPBE. These are too few for a pass.", "A lower arrangement may exist. A fragment that is no step's reactant has seldom had such a start.", "Of 161 random states and tops on covered faces, a search twice as long from another seed found one lower by over 0.1 eV for 29 (18%), by 1.12 eV at most, and only a higher one for 25. It found one for 1 of the 2 that had none.", "In 14 random cases with no spin in the narrower cells, VASP's r²SCAN+rVV10 gave the saddles' heights over their two ends within 0.008 eV of this program's on average (1.0% of their mean size), and 0.04 eV at worst."], "search": "The learned potential PET-MAD relaxed 112 starts, and then 64 changes to the lowest. The starts brought the free molecule down onto the layer, so a lower form may lie behind a barrier. Another learned potential relaxed the lowest again, with more starts. DFT relaxed 4 of the proposed structures.", "reaction": "SiH3N(CH3)2(g) → SiH3N(CH3)2*", "its_energy_eV": {"covered": {"rev-vdW-DF2": -0.97, "r²SCAN+rVV10": -1.07, "optB88-vdW": -1.0, "RPBE": -0.04, "range": "1.03 eV, 134% of their mean size (0.10 eV without RPBE)", "signs": "agree"}, "clean": {"rev-vdW-DF2": -2.05, "r²SCAN+rVV10": -2.34, "optB88-vdW": -1.97, "RPBE": -0.81}}, "rise_from_the_clean_face_eV": {"rev-vdW-DF2": 1.08, "r²SCAN+rVV10": 1.27, "optB88-vdW": 0.97, "RPBE": 0.77, "range": "0.50 eV, 49% of their mean size (0.30 eV without RPBE)", "signs": "agree"}, "in_rev-vdW-DF2": {"bonded": "N to 1 Si", "bonded_on_the_clean_face": "N to 1 Si; Si to 1 Co and 1 Si; H to 1 Co", "bonds_to_the_slab_Å": {"N5–Si(l)": [2.03]}, "own_bonds_Å": {"C1–N5": 1.49, "N5–C6": 1.49, "N5–Si10": 1.84, "Si10–H11": 1.5, "Si10–H12": 1.48, "Si10–H13": 1.48}, "bader_charge_e": -0.04, "bader_charges_e": {"C1": 0.26, "N5": -1.5, "C6": 0.26, "Si10": 2.7}, "work_function_eV": {"the_layer_alone": 4.54, "with_it": 3.23}, "wavenumbers_cm-1": "54 63 84 138 182 195 220 254 265 284 329 418 594 633 673 856 882 889 910 997 1081 1098 1154 1206 1384 1409 1425 1430 1446 1448 2142 2198 2224 2923 2927 2996 3002 3016 3023", "structure_Å": "C1 0.00 0.00 5.01; H2 0.81 -0.65 4.65; H3 -0.95 -0.38 4.61; H4 -0.02 -0.02 6.11; N5 0.23 1.39 4.53; C6 1.51 1.91 5.10; H7 2.34 1.26 4.78; H8 1.69 2.93 4.73; H9 1.45 1.92 6.20; Si10 -1.16 2.48 5.03; H11 -1.16 2.37 6.52; H12 -2.40 1.92 4.44; H13 -0.83 3.86 4.59; Si(l) 0.37 1.43 2.50"}, "notes": ["SiH3N(CH3)2* is bound differently on the clean face (N to 1 Si; Si to 1 Co and 1 Si; H to 1 Co), so the two faces' values are of unlike states."], "doubts": ["Some of these results are doubtful; see the notes after them."], "notes_on_the_results": {"doubts": ["In rev-vdW-DF2 2 of 5 starts of SiH3N(CH3)2* on the clean face didn't stay as they were. The lowest of those became SiH2N(CH3)2* + H*, 0.10 eV below the given state, which may be short-lived.", "On PET-MAD 37 of 112 starts of SiH3N(CH3)2* on the clean face broke up, so it may split as it lands. Its state is only the lowest that stayed whole."]}, "run_times": ["a search for a fragment's layers with the learned potential PET-MAD (120 atoms): 4,148 s on 16 vCPUs (AMD EPYC).", "anneals by molecular dynamics, and relaxations with a learned potential, and not DFT (112 atoms): 157 s on one shared H100.", "relaxations with a learned potential, and not DFT, 2 runs (112 to 125 atoms): 2 to 63 s each on one shared H100.", "rev-vdW-DF2 relaxation of a slab in our DFT code, 9 runs (112 to 125 atoms): 70 to 674 s each on 16 vCPUs (AMD EPYC, Intel Xeon).", "rev-vdW-DF2 single point on a slab in our DFT code, with a search for lower electronic states, 4 runs (112 to 125 atoms): 28 to 774 s each on 16 vCPUs (AMD EPYC, Intel Xeon).", "a search for a fragment's poses with the learned potential PET-MAD (125 atoms): 1,240 s on 16 vCPUs (Intel Xeon).", "r²SCAN+rVV10 single point on a slab in our DFT code, with a search for lower electronic states, 2 runs (112 to 125 atoms): 186 to 271 s each on 16 vCPUs (AMD EPYC, Intel Xeon).", "optB88-vdW single point on a slab in our DFT code, with a search for lower electronic states, 2 runs (112 to 125 atoms): 52 to 132 s each on 16 vCPUs (AMD EPYC, Intel Xeon).", "RPBE single point on a slab in our DFT code, with a search for lower electronic states, 2 runs (112 to 125 atoms): 77 to 97 s each on 16 vCPUs (AMD EPYC, Intel Xeon).", "rev-vdW-DF2 force constants of an adsorbate by finite differences in our DFT code, 3 runs (125 atoms): 383 to 958 s each on 16 vCPUs (AMD EPYC, Intel Xeon)."]}